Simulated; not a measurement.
{"material": "amorphous Ni₆₀Nb₃₁Mo₉", "family": "amorphous metals", "design": {"base": "Ni", "second": "Nb", "second_percent": 31, "third": "Mo", "third_percent": 9, "fourth": null, "fourth_percent": 0}, "nominal_atomic_percent": {"Mo": 9.0, "Nb": 31.0, "Ni": 60.0}, "method": "One cell of this glass, which learned potentials quenched from the melt and DFT then relaxed. One cell's values scatter about the glass's. So fast a quench leaves more disorder than a real glass has, and the composition may really crystallise or unmix. VASP then calculated the cells in r²SCAN at one k-point, without spin. A cell counts as relaxed if no force is over 0.15 eV/Å. For the moduli, our DFT code relaxed the atoms of this cell further, to a tolerance of 0.01 eV/Å, in r²SCAN at one k-point, at VASP's volume and with spin treated as in VASP. No atom moved by more than 0.02 Å. Our DFT code then relaxed the atoms again under each of six strains, at ±1%. A cell gives no moduli if an atom then moves by over 0.15 Å. One k-point is coarse for a metal, so a finer mesh could move the moduli either way. The moduli are Voigt's averages, an upper bound. Neighbours are counted within the mean of their solid-angle shells, and their means are over the atoms. The mean bond length averages each kind of bond's median. The formation energy is from the elements' crystals and molecules, whose runs had their own cutoff and k-meshes, with no correction.", "check_against_measurements": {"summary": "Against measurements on amorphous metals, this method's mean error, and its root-mean-square error in a change, were: density 3% high and 9% (31 cases); Young's modulus 9% low and 17% (58 cases, and 2 with no value). Over amorphous materials of all sorts, they were 1% high and 2% for 50 bond lengths, and 1% high and 13% for 53 coordination numbers. No formation energy or thermal conductivity was compared. Magnetisations were compared almost only for alloys rich in Fe, Co and Ni. The spins start parallel, so a dilute alloy can keep a moment here and really be no ferromagnet, as Co₄₅Y₅₅ did, with 0.12 T. Moduli for which DFT relaxed the atoms under strain, as here, weren't compared with measurements. In those that were, a learned potential proposed how the atoms shift, which relaxes them less fully, and so gives stiffer values. So this record's method is probably further below measured moduli, on average, than that comparison shows.", "properties": {"density": {"bar": "missed, with an error in a change of 9%, against a bar of 5.5% and 80% for predicting no change", "least_change_taken_as_resolved": "10%"}, "Young's modulus": {"bar": "unchecked", "least_change_taken_as_resolved": "22%"}}}, "atoms_in_the_cell": {"Mo": 9, "Nb": 30, "Ni": 59}, "density_g_per_cm3": 9.061, "youngs_modulus_gpa": 135.825, "mean_coordination": 12.163, "mean_bond_length_angstrom": 2.654, "formation_energy_ev_per_atom": -0.071, "bulk_modulus_gpa": 214.374, "shear_modulus_gpa": 48.704, "failures": [], "structure_from_the_learned_potential": {"cubic_cell_side_angstrom": 10.925, "positions_angstrom": {"Mo": [[10.033, 5.791, 4.789], [5.23, 9.461, 10.43], [8.037, 4.374, 5.542], [8.632, 7.534, 0.959], [9.167, 6.703, 7.222], [0.858, 7.203, 5.939], [6.086, 7.391, 0.959], [9.65, 8.739, 5.808], [10.366, 4.461, 7.387]], "Nb": [[0.64, 1.08, 4.522], [0.451, 2.078, 8.13], [0.671, 3.796, 3.056], [3.423, 6.483, 1.239], [5.497, 5.264, 4.788], [0.611, 7.879, 1.275], [7.156, 7.412, 9.243], [7.964, 4.873, 0.528], [6.854, 3.045, 3.05], [7.876, 0.115, 6.316], [4.617, 0.662, 8.561], [2.767, 9.806, 0.654], [3.74, 1.092, 5.431], [2.957, 3.254, 10.156], [4.634, 5.854, 7.884], [7.409, 4.405, 8.405], [2.07, 4.784, 7.59], [6.171, 2.707, 6.317], [9.458, 10.241, 1.305], [9.054, 0.495, 9.207], [10.115, 8.152, 3.432], [1.705, 1.465, 1.413], [7.024, 9.194, 3.816], [7.66, 6.044, 2.963], [5.156, 0.69, 2.23], [5.814, 2.996, 10.921], [3.203, 9.015, 6.27], [8.324, 1.969, 0.758], [2.574, 8.374, 3.518], [0.596, 9.233, 8.064]], "Ni": [[4.062, 1.079, 0.099], [7.839, 0.649, 2.841], [6.176, 0.851, 4.555], [7.939, 9.491, 10.353], [0.604, 4.024, 9.731], [2.811, 10.913, 3.306], [2.445, 5.7, 9.884], [4.104, 7.428, 9.899], [0.482, 10.117, 10.58], [4.754, 2.919, 3.997], [10.12, 5.76, 2.128], [3.834, 3.094, 1.629], [8.958, 9.26, 8.117], [5.432, 5.391, 10.293], [6.701, 6.275, 6.868], [10.331, 3.652, 0.877], [5.459, 10.386, 6.449], [1.299, 6.32, 3.291], [6.89, 9.854, 1.463], [9.236, 3.147, 9.508], [1.48, 4.803, 5.166], [10.812, 1.598, 10.65], [4.614, 9.137, 2.063], [6.993, 1.894, 8.664], [6.752, 10.243, 8.48], [0.686, 10.208, 2.546], [10.352, 3.21, 5.211], [4.981, 3.462, 8.548], [5.319, 7.805, 5.547], [1.776, 4.592, 1.063], [3.025, 2.31, 7.79], [3.302, 4.874, 3.375], [0.439, 6.548, 8.527], [9.105, 3.778, 3.042], [9.239, 5.766, 9.514], [10.323, 0.181, 6.68], [10.19, 1.566, 2.479], [3.05, 9.611, 8.852], [1.012, 9.719, 5.115], [0.114, 5.998, 10.886], [8.867, 2.337, 7.164], [6.526, 0.595, 10.585], [5.461, 4.983, 1.936], [2.593, 2.451, 3.613], [7.791, 7.132, 5.005], [10.032, 8.142, 9.914], [7.179, 8.637, 6.723], [1.674, 2.653, 5.967], [1.697, 7.98, 10.075], [2.086, 0.794, 9.596], [3.262, 6.384, 5.534], [9.557, 10.604, 4.124], [1.952, 0.263, 7.048], [4.664, 9.803, 4.304], [3.819, 3.867, 6.026], [4.968, 7.093, 3.26], [5.055, 8.518, 7.96], [2.646, 7.338, 7.931], [8.467, 1.915, 4.74]]}}, "structure_relaxed_by_dft": {"cubic_cell_side_angstrom": 10.924, "positions_angstrom": {"Mo": [[10.063, 5.734, 4.795], [5.233, 9.475, 10.43], [8.027, 4.375, 5.562], [8.588, 7.554, 0.999], [9.18, 6.695, 7.296], [0.84, 7.175, 5.979], [6.063, 7.374, 1.01], [9.661, 8.744, 5.863], [10.358, 4.467, 7.458]], "Nb": [[0.665, 1.093, 4.496], [0.458, 2.111, 8.051], [0.629, 3.751, 3.085], [3.403, 6.388, 1.271], [5.549, 5.263, 4.792], [0.643, 7.92, 1.306], [7.145, 7.439, 9.271], [7.917, 4.874, 0.551], [6.872, 3.002, 2.945], [7.887, 0.118, 6.285], [4.592, 0.666, 8.5], [2.778, 9.76, 0.65], [3.76, 1.047, 5.345], [2.887, 3.175, 10.096], [4.669, 5.904, 7.866], [7.376, 4.429, 8.4], [2.086, 4.784, 7.598], [6.158, 2.679, 6.293], [9.452, 10.212, 1.352], [9.074, 0.544, 9.201], [10.127, 8.136, 3.459], [1.676, 1.421, 1.366], [7.032, 9.117, 3.758], [7.618, 6.065, 3.001], [5.146, 0.684, 2.182], [5.782, 2.988, 10.857], [3.186, 9.011, 6.266], [8.249, 1.881, 0.749], [2.537, 8.375, 3.526], [0.59, 9.311, 8.127]], "Ni": [[4.019, 1.072, 0.056], [7.849, 0.575, 2.885], [6.17, 0.858, 4.527], [7.944, 9.543, 10.333], [0.571, 4.026, 9.759], [2.84, 10.882, 3.254], [2.457, 5.673, 9.906], [4.093, 7.442, 9.942], [0.456, 10.145, 10.606], [4.774, 2.948, 3.958], [10.112, 5.775, 2.136], [3.87, 3.129, 1.561], [8.982, 9.26, 8.148], [5.386, 5.382, 10.315], [6.723, 6.312, 6.876], [10.246, 3.674, 0.868], [5.482, 10.389, 6.426], [1.343, 6.261, 3.217], [6.89, 9.854, 1.436], [9.174, 3.187, 9.509], [1.528, 4.857, 5.17], [10.833, 1.69, 10.591], [4.633, 9.101, 2.067], [6.968, 1.906, 8.636], [6.76, 10.265, 8.444], [0.677, 10.223, 2.576], [10.345, 3.197, 5.283], [4.915, 3.525, 8.5], [5.328, 7.806, 5.558], [1.766, 4.466, 1.096], [3.024, 2.3, 7.724], [3.306, 4.831, 3.4], [0.441, 6.56, 8.557], [9.092, 3.828, 3.109], [9.28, 5.756, 9.597], [10.324, 0.204, 6.651], [10.147, 1.562, 2.498], [3.073, 9.612, 8.841], [1.002, 9.705, 5.135], [0.205, 6.008, 0.021], [8.862, 2.333, 7.161], [6.48, 0.595, 10.536], [5.446, 4.981, 1.994], [2.638, 2.425, 3.503], [7.893, 7.127, 5.061], [10.006, 8.133, 9.952], [7.196, 8.654, 6.718], [1.73, 2.688, 5.87], [1.676, 7.988, 10.077], [2.044, 0.755, 9.528], [3.29, 6.401, 5.513], [9.583, 10.585, 4.154], [1.97, 0.256, 6.998], [4.673, 9.772, 4.296], [3.875, 3.893, 6.029], [4.828, 7.064, 3.292], [5.066, 8.547, 7.98], [2.651, 7.344, 7.943], [8.468, 1.94, 4.706]]}}, "run_times": ["tight r²SCAN relaxation in our DFT code, 6 runs (98 to 102 atoms): 38 to 52 s each on 16 vCPUs (AMD EPYC).", "r²SCAN relaxations in our DFT code at a strain of each sign, 25 runs (98 to 102 atoms): 60 to 250 s each on 16 vCPUs (AMD EPYC, Intel Xeon)."]}